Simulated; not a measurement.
{"formula": "PdTeIBr", "space_group": "P-1", "property": "effective masses", "method": {"name": "r²SCAN+rVV10 without spin–orbit coupling or phonons, as the bare bands' conductivity masses, averaged over each edge's carriers at 300 K", "program": "The DFT code and BoltzTraP2 26.3.1", "known_error": "In our tests against HSE06 with spin–orbit coupling, r²SCAN's mean masses were 8% off for the electrons of 12 semiconductors and 13% off for the holes of nine, which were mostly too light."}, "notes": ["A carrier's mass is the harmonic mean over directions.", "The distance to the next band is the least at one k-point, among the states within 0.1 eV of the edge.", "Spin–orbit coupling on its heavy atoms can change the masses markedly.", "Coordinates of k are in the reciprocal axes of the conventional cell."], "caution": "The crystal's structure or ground state is in some doubt; see the notes after the results.", "structure": {"cell": {"a": 4.112, "b": 6.991, "c": 8.647, "alpha": 69.56, "beta": 84.43, "gamma": 86.17}, "sites": [["Pd", "2i", 0.2455, 0.2534, 0.488], ["Te", "2i", 0.3084, 0.989, 0.3373], ["I", "2i", 0.1848, 0.4699, 0.7005], ["Br", "2i", 0.3012, 0.8062, 0.9242]], "relaxed_in": "r²SCAN+rVV10", "starting_structure": "a calculated one, made by putting other elements into a structure from the Materials Project or the Crystallography Open Database and relaxing it with the learned potential PET-OMat"}, "values": {"electron_mass_mₑ": 0.48, "electron_masses_by_direction_mₑ": {"at 6° from [11−1]": 0.27, "at 19° from [1−10]": 0.6, "at 26° from [101]": 1.1}, "electron_mass_within_layers_mₑ": 0.55, "electron_density_of_states_mass_mₑ": 0.76, "effective_density_of_conduction_states_at_300_K_per_cm3": 1.7e+19, "conduction_bottom_at": "near k = (−0.46, 0.05, 0.08)", "distance_to_the_next_conduction_band_eV": 0.1, "hole_mass_mₑ": 0.99, "hole_masses_by_direction_mₑ": {"at 27° from [11−1]": 0.45, "at 14° from [1−11]": 1.8, "at 15° from [1−1−1]": 4.2}, "hole_mass_within_layers_mₑ": 0.99, "hole_density_of_states_mass_mₑ": 1.8, "effective_density_of_valence_states_at_300_K_per_cm3": 6.2e+19, "valence_top_at": "near k = (−0.01, 0.08, 0.12)", "distance_to_the_next_valence_band_eV": 0.14}, "ground_state": {"method": "r²SCAN+rVV10", "program": "dft", "energy_above_hull_meV_per_atom": 7, "magnetic_order": "none"}, "notes_on_the_results": {"notes": ["The remaining notes are on the crystal's structure and ground state.", "In r²SCAN+rVV10, a gap as narrow as this crystal's is often half the real one, or less."]}, "run_times": {"this_property": ["r²SCAN+rVV10 single point with band energies, 6 runs (8 atoms, 112 k-points): from 7 s (bands at 2 k-points) to 16 s (bands at 256 k-points) on 16 vCPUs (AMD EPYC), summing to 76 s.", "BoltzTraP2, band interpolation and Boltzmann transport (8 atoms, 4 bands, 621 irreducible k-points): 8 s on 4 vCPUs (Intel Xeon).", "Together these used 21 vCPU-minutes."]}}